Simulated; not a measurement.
{"formula": "TaV14W", "space_group": "Cmmm", "property": "Bader charges", "method": {"name": "r²SCAN, with Bader's analysis of the density", "program": "our DFT code", "known_error": "In our tests on over 100 crystals, our DFT code's and VASP's mean charges of an element differed by 0.01 e in the median, and by about 0.3 e at most, in perchlorates, where our DFT code's match a calculation with all the electrons."}, "notes": ["Sites are numbered by element in the order of the structure's list, and are given only where an element's atoms differ by 0.05 e or more.", "A Bader charge is not an oxidation state: in a salt it's usually smaller, and in an alloy it also counts how the atoms share the space.", "Our own script averages the atoms' charges, and gives any maximum of the density on a bond between two like atoms of a non-metal or metalloid to those atoms.", "Electrons between the atoms, as in an electride, count as an atom's unless the density has a maximum there.", "The values leave out spin–orbit coupling.", "The remaining notes are on the crystal's structure and ground state.", "r²SCAN can give a metal moments that are too large, or that the real one lacks, and can choose the wrong order."], "caution": "The crystal's structure or ground state is in some doubt; see the notes after the results.", "values": {"mean_charges_e": {"Ta": -0.36, "V": 0.12, "W": -1.38}, "charges_of_unlike_sites_e": {"V1": 0.0, "V2": 0.01, "V3": 0.3, "V4": 0.01, "V5": 0.13, "V6": 0.15}, "mean_basin_volumes_Å3": {"Ta": 18.3, "V": 13.0, "W": 21.4}}, "structure": {"cell": {"a": 6.065, "b": 8.571, "c": 8.532}, "sites": [["Ta", "2a", 0, 0, 0], ["V", "2c", 0.5, 0, 0.5], ["V", "2d", 0, 0, 0.5], ["V", "4e", 0.25, 0.25, 0], ["V", "4f", 0.25, 0.25, 0.5], ["V", "8n", 0, 0.2489, 0.257], ["V", "8o", 0.2537, 0, 0.2603], ["W", "2b", 0.5, 0, 0]], "relaxed_in": "r²SCAN", "starting_structure": "a calculated one from the Alexandria database"}, "ground_state": {"method": "r²SCAN", "program": "our DFT code", "energy_above_hull_meV_per_atom": 49, "magnetic_order": "antiferromagnetic"}, "notes_on_the_results": {"notes": ["The remaining notes are on the crystal's structure and ground state.", "In its magnetic order, a distortion strains the crystal by up to 0.5%, which is averaged out in the structure that is given."]}, "run_times": {"this_property": ["Our DFT code, r²SCAN single point with Bader charges (16 atoms, 968 k-points, spin-polarised): 9.2 min on 16 vCPUs (AMD EPYC)."]}}